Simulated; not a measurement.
{"formula": "Li2EuSiO4", "space_group": "I-42m", "property": "relaxed structure and formation energy", "method": {"name": "r²SCAN", "program": "dft", "known_error": "On oxides and halides in our tests, it missed measured formation enthalpies by 0.07 eV per atom and volumes by 1% on average. Its competing phases and elements may have used any of our builds. Put on one zero, their energies agreed within 0.13 meV per atom in nine of ten, but about one magnetic run in fifty ended in another state."}, "notes": ["A learned potential took the relaxation's first steps, and DFT finished it. No distortion of lower symmetry was looked for, except any that an order of spins or orbitals brings, so the crystal may be unstable against one.", "The hull is built from a list of measured and predicted phases of these elements, in the same method. Most of those were relaxed by a learned potential and then loosely by DFT, which in a few left the potential's cell as it was.", "r²SCAN can make the volume of a compound of divalent Eu 5% too small.", "r²SCAN can choose the wrong magnetic order, or give one to a crystal that really has none."], "values": {"formation_energy_eV_per_atom": -2.858, "energy_above_hull_meV_per_atom": 5, "cohesive_energy_eV_per_atom": 5.53, "band_gap_eV": 1.11, "gap_is_direct": false, "least_direct_gap_eV": 1.15, "density_g_per_cm3": 4.84, "volume_Å3_per_atom": 11.05, "magnetic_order": "ferromagnetic", "kind_of_order_is_decided_in_this_method": true, "net_moment_μB_per_formula_unit": 7.0, "dimensions_of_bonding": 3, "is_polar": false, "nearest_neighbours_Å": {"Si–O": 1.64, "Li–O": 2.01, "Eu–O": 2.49}, "neighbours": {"Li": "4 O at 2.01 Å [LiO₄, with angles of 97 and 139°]", "Eu": "8 O (4 at 2.49 and 4 at 2.73 Å) [distorted EuO₈ triangular dodecahedron]", "Si": "4 O at 1.64 Å [SiO₄ tetrahedron]", "O": "1 Si at 1.64 Å, 2 Li at 2.01 Å and 2 Eu at 2.49 and 2.73 Å"}, "shortest_distances_of_other_pairs_Å": {"Li–Eu": 3.07, "Li–Si": 3.07, "Li–Li": 3.34, "Eu–Si": 3.34}, "lowest_mixture_of_other_formulas": [{"formula": "Li4SiO4", "space_group": "P-1", "share_of_atoms": 0.562, "formation_energy_eV_per_atom": -2.551, "structure_is_from": "the Materials Project"}, {"formula": "Eu2SiO4", "space_group": "P2_1/c", "share_of_atoms": 0.438, "formation_energy_eV_per_atom": -3.23, "structure_is_from": "the Materials Project"}], "energy_above_that_mixture_meV_per_atom": -10}, "structure": {"cell": {"a": 5.148, "c": 6.671}, "sites": [["Li", "4d", 0, 0.5, 0.25], ["Eu", "2a", 0, 0, 0], ["Si", "2b", 0, 0, 0.5], ["O", "8i", 0.1837, 0.1837, 0.3569]], "relaxed_in": "r²SCAN", "before_relaxation": {"source": "a calculated one from the Open Quantum Materials Database", "space_group": "I-42m", "cell": {"a": 5.078, "c": 6.421}, "sites": [["Li", "4d", 0, 0.5, 0.25], ["Eu", "2a", 0, 0, 0], ["Si", "2b", 0, 0, 0.5], ["O", "8i", 0.1884, 0.1884, 0.3534]]}}, "notes_on_the_results": {"notes": ["Through its 4 O, Li shares edges with 4 Eu, and corners with 4 Li (Li–O–Li 129°) and 4 Si. Through its 8 O, Eu shares edges with 8 Li and 2 Si, and corners with 8 Eu and 4 Si. Through its 4 O, Si shares edges with 2 Eu, and corners with 8 Li and 4 Eu.", "The formation energy is relative to bcc Li, distorted bcc Eu (antiferromagnetic in r²SCAN), diamond Si and O₂ molecules.", "The crystal lies 5 meV per atom above another structure of this formula, one from the Materials Project in space group P3_121. That structure has a formation energy of −2.864 eV per atom and 11.2 Å³ per atom, and is listed with 24 atoms in its primitive cell. On its own mesh of k-points, that structure's gap is 0.3 eV in r²SCAN (a full calculation may find another magnetic order, and a gap that differs by about 1 eV). The Materials Project or the COD lists a sample in that space group.", "The relaxed crystal is itself among the listed phases, one built by analogy with a form of Li₂CaSiO₄.", "The band gap is indirect, from the zone-boundary point k = (0, 0, 1) to Γ. Both edges of the gap belong to the majority spin. The least direct gap within one spin lies at Γ. r²SCAN puts europium's filled 4f states too high, so the real gap may be much wider than r²SCAN's. Here k is in the reciprocal axes of the conventional cell."]}, "run_times": {"relaxation_and_ground_state": ["The learned potential PET-OMat, first guess at the structure, which DFT may not use (8 atoms): 12 s on 4 vCPUs (Intel Xeon).", "r²SCAN single point, 11 runs (spin-polarised): from 9 s (8 atoms, 5×5×5 k-mesh, light settings) to 33 s (32 atoms, 32 k-points, light settings) on 4 vCPUs (Intel Xeon), summing to 3.4 min.", "r²SCAN single point, 2 runs (spin-polarised): 27 s (16 atoms, 256 k-points) and 41 s (32 atoms, 128 k-points) on 16 vCPUs (Intel Xeon).", "r²SCAN relaxation (8 atoms, 5×5×5 k-mesh, spin-polarised, 5 steps): 18 s on 4 vCPUs (Intel Xeon).", "r²SCAN single point with band energies, 2 runs (8 atoms, 8×8×8 k-mesh, spin-polarised): 24 s (bands at 20 k-points) and 28 s (bands at 70 k-points) on 4 vCPUs (Intel Xeon).", "Together these used 37 vCPU-minutes."]}}